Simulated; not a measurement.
{"formula": "YAc(CN2)3", "space_group": "R3", "property": "relaxed structure and formation energy", "method": {"name": "r²SCAN", "program": "dft", "known_error": "On compounds other than oxides and halides in our tests, it missed measured formation enthalpies by 0.06 eV per atom and volumes by 1.6% on average."}, "notes": ["The values with spin–orbit coupling rest on a further run, with no atom moved. All the others leave it out.", "The hull is built from a list of measured and predicted phases of these elements, in the same method. Most of those were relaxed by a learned potential and then loosely by DFT, which in a few left the potential's cell as it was.", "In our tests the cohesive energies of 22 transition metals missed by 0.4 eV per atom on average, and a compound carries its elements' errors in proportion.", "A label such as N1 counts that element's sites, in the structure's order.", "Our list of phases has no other structure of this formula, so none was compared.", "Actinium has no stable isotope, so this crystal is radioactive.", "The gap in r²SCAN is typically 20 to 30% too narrow, by our tests."], "values": {"formation_energy_eV_per_atom": -0.874, "energy_above_hull_meV_per_atom": 58, "cohesive_energy_eV_per_atom": 6.26, "band_gap_eV": 4.18, "gap_is_direct": false, "least_direct_gap_eV": 4.35, "density_g_per_cm3": 3.67, "volume_Å3_per_atom": 17.92, "magnetic_order": "none", "formation_energy_with_spin_orbit_eV_per_atom": -0.873, "band_gap_with_spin_orbit_eV": 4.16, "least_direct_gap_with_spin_orbit_eV": 4.31, "dimensions_of_bonding": 3, "is_polar": true, "nearest_neighbours_Å": {"C–N": 1.22, "Y–N": 2.33, "Ac–N": 2.61}, "neighbours": {"Y": "6 N (3 at 2.33 and 3 at 2.39 Å)", "Ac": "6 N (3 at 2.61 and 3 at 2.63 Å)", "C": "2 N at 1.22 and 1.23 Å (179° apart)", "N1": "1 C at 1.22 Å, 1 Y at 2.33 Å and 1 Ac at 2.63 Å", "N2": "1 C at 1.23 Å, 1 Y at 2.39 Å and 1 Ac at 2.61 Å"}, "shortest_distances_of_other_pairs_Å": {"Y–Ac": 3.93}, "lowest_mixture_of_other_formulas": [{"formula": "Ac2(CN2)3", "space_group": "C2/m", "share_of_atoms": 0.5, "formation_energy_eV_per_atom": -0.928, "structure_is_by_analogy": true}, {"formula": "Y2(CN2)3", "space_group": "C2/m", "share_of_atoms": 0.5, "formation_energy_eV_per_atom": -0.935, "structure_is_by_analogy": true}], "energy_above_that_mixture_meV_per_atom": 58}, "structure": {"cell": {"a": 6.756, "c": 14.963}, "sites": [["Y", "3a", 0, 0, 0], ["Ac", "3a", 0, 0, 0.3639], ["C", "9b", 0.1042, 0.3624, 0.8396], ["N", "9b", 0.0019, 0.4975, 0.5799], ["N", "9b", 0.0153, 0.2844, 0.0991]], "relaxed_in": "r²SCAN", "before_relaxation": {"source": "a calculated one from the Alexandria database", "space_group": "R3", "cell": {"a": 6.811, "c": 15.178}, "sites": [["Y", "3a", 0, 0, 0], ["Ac", "3a", 0, 0, 0.3598], ["C", "9b", 0.0901, 0.3661, 0.8396], ["N", "9b", 0.0046, 0.478, 0.58], ["N", "9b", 0.0318, 0.2905, 0.0993]]}}, "notes_on_the_results": {"notes": ["DFT reaches this structure both by itself and after a learned potential has taken the relaxation's first steps. No distortion of lower symmetry was looked for, except any that an order of spins or orbitals brings, so the crystal may be unstable against one.", "Through its 6 N, Y shares edges with 3 Ac. Through its 6 N, Ac shares edges with 3 Y. That count leaves out C.", "The formation energy is relative to hcp Y (ferromagnetic in r²SCAN, unlike the real metal; the moments lower that metal by about 40 meV per Y atom), fcc Ac, graphite and N₂ molecules.", "No moments survive from a start with parallel spins.", "The band gap is indirect, from a point near k = (0.13, 0.28, 0.47) to Γ. The least direct gap lies at a point near k = (0.16, −0.1, 0.23). Here k is in the reciprocal axes of the conventional cell."]}, "run_times": {"relaxation_and_ground_state": ["The learned potential PET-MAD, first guess at the structure, which DFT may not use (11 atoms): 15 s on 4 vCPUs (Intel Xeon).", "r²SCAN single point, 4 runs (11 atoms): from 16 s (50 k-points) to 58 s (50 k-points, spin-polarised) on 4 vCPUs (Intel Xeon), summing to 2.5 min.", "r²SCAN relaxation, 2 runs (11 atoms): 53 s (3×3×3 k-mesh, 7 steps) and 91 s (4×4×4 k-mesh, 8 steps) on 4 vCPUs (Intel Xeon).", "r²SCAN single point with band energies, 3 runs (11 atoms, 4×4×4 k-mesh): from 25 s (bands at 30 k-points) to 40 s (bands at 33 k-points) on 4 vCPUs (Intel Xeon), summing to 1.7 min.", "r²SCAN+SOC single point with band energies (11 atoms, 50 k-points, bands at 12 k-points): 22 s on 16 vCPUs (Intel Xeon).", "Together these used 33 vCPU-minutes."]}}